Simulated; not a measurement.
{"formula": "LaInS2", "space_group": "R3m", "property": "orbital make-up of the electronic states", "method": {"name": "r²SCAN+rVV10, with Löwdin's projections of the states", "program": "our DFT code", "known_error": "In our tests on 61 crystals, our DFT code and VASP agreed within 0.05 eV on a centre and 1 point on a share nine times in ten, but another choice of orbitals often changes a share by 10 to 60% of itself, and typically moves a centre by 0.1 eV, or by 0.3 for an early metal's d and 0.7 for a metal's p."}, "notes": ["Our DFT code projects the states on free atoms' orbitals, made orthogonal by Löwdin's method, and our own script averages over energy, so counts and shares are approximate.", "A shell's centre is the mean energy of the middle 80% of its filled states, over all its element's atoms, and its marks are the means around their 10% and 90% points. Its count includes its share of the bonds, so a formally empty shell has one too.", "Energies are from the valence-band top, and states are counted down to −12 eV, or −17 for La 5d, In 5s, In 5p and S 3p. A shell may have gaps between its marks, so its centre is a mean and needn't be a level. Weight in a distant band can pull a mark far out, and the centre too.", "The shares of the highest filled and the lowest empty state are means over any states that are degenerate with them. Those within 0.3 eV can differ, since a flatter band nearby can outweigh that state.", "The rest of the states lies in shells that aren't named, such as most elements' outer s, or in no orbital, as between the atoms. Most metals' empty p shells aren't projected on, so their neighbours' counts and shares take in part of that weight.", "The d shell of La is wide enough to take in part of the neighbours' states, so its weight in the filled states can be too high.", "The f shell of La is empty in the free atom, so its count is mixed in from other states, and its weight in the filled states depends much on the projection.", "r²SCAN puts the empty f levels of La too low, so their share of the lowest empty states can be too high.", "These states are calculated without spin–orbit coupling, which would split In 5p.", "The remaining notes are on the crystal's structure and ground state.", "The gap in r²SCAN+rVV10 is typically 20 to 30% too narrow, by our tests."], "values": {"filled_shells": {"La 5d": {"electrons_per_atom": 1.8, "centre_eV": null, "lower_mark_eV": null, "upper_mark_eV": -1.4}, "La 4f": {"electrons_per_atom": 0.2, "centre_eV": -1.86, "lower_mark_eV": -4.4, "upper_mark_eV": -0.6}, "In 5s": {"electrons_per_atom": 1.8, "centre_eV": -3.09, "lower_mark_eV": -5.1, "upper_mark_eV": -0.6}, "In 5p": {"electrons_per_atom": 0.9, "centre_eV": null, "lower_mark_eV": null, "upper_mark_eV": -2.0}, "S 3p": {"electrons_per_atom": 4.7, "centre_eV": -2.51, "lower_mark_eV": -4.1, "upper_mark_eV": -1.2}}, "shares_within_0.3_eV_of_the_valence_band_top_percent": {"S 3p": 57, "In 5s": 30, "La 4f": 6, "La 5d": 2, "In 5p": 1, "the rest": 4}, "shares_within_0.3_eV_of_the_conduction_band_bottom_percent": {"La 5d": 40, "In 5p": 32, "S 3p": 10, "La 4f": 8, "In 5s": 2, "the rest": 9}, "shares_of_the_highest_filled_state_percent": {"S 3p": 59, "In 5s": 30, "La 4f": 7, "the rest": 4}, "shares_of_the_lowest_empty_state_percent": {"La 5d": 40, "In 5p": 30, "S 3p": 14, "In 5s": 3, "La 4f": 2, "the rest": 11}}, "structure": {"cell": {"a": 4.24, "c": 22.109}, "sites": [["La", "3a", 0, 0, 0], ["In", "3a", 0, 0, 0.1721], ["S", "3a", 0, 0, 0.3976], ["S", "3a", 0, 0, 0.5912]], "relaxed_in": "r²SCAN+rVV10", "starting_structure": "a calculated one from the Alexandria database"}, "ground_state": {"method": "r²SCAN+rVV10", "program": "our DFT code", "energy_above_hull_meV_per_atom": 167, "magnetic_order": "none"}, "notes_on_the_results": {"notes": ["Part of La 5d lies far down, among the s bands, which pull its lower mark down to −12.1 eV, and can pull its centre too, which comes out at −3.82 eV, so neither is given as a value.", "Part of In 5p lies far down, among the s bands, which pull its lower mark down to −12.4 eV, and can pull its centre too, which comes out at −4.25 eV, so neither is given as a value."]}, "run_times": {"this_property": ["Our DFT code, r²SCAN+rVV10 single point with density of states (4 atoms, 7×7×7 k-mesh, 15×15×15 k-mesh for the density of states): 11 s on 16 vCPUs (AMD EPYC)."]}}